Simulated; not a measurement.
{"defect": "a dangling bond on Ga, backed by three N", "passivant": "NH₂", "place": "0.8 Å into the Al₀.₂₅Ga₀.₇₅N from interface 1, the Ga face, (0001), of Al₀.₂₅Ga₀.₇₅N under Al₂O₃", "stack": "Al₂O₃ on Al₀.₂₅Ga₀.₇₅N(0001)", "series": ["one dangling bond's passivants (at H159, a dangling bond on Ga, backed by three N) in a stack of Al₂O₃ on Al₀.₂₅Ga₀.₇₅N(0001), by the passivant", "NH₂, at the dangling bond that H159 leaves in a stack of Al₂O₃ on Al₀.₂₅Ga₀.₇₅N(0001), and in stacks of the same bonding, by the channel's share of Al"], "model": "The clean cell has 285 atoms and is 11.5 × 11.5 Å in the plane. It repeats 13 Å of Al₀.₂₅Ga₀.₇₅N and 11 Å of amorphous Al₂O₃, with no vacuum. The cell is a periodic stack of 13 Å of Al₀.₂₅Ga₀.₇₅N(0001), at GaN's r²SCAN lattice in the plane, and 11 Å of amorphous Al₂O₃, of about 3.2 g/cm³. The alloy's Al atoms lie at random, while its band edges are those of an ordered crystal. The channel's two faces have 12 N–Al, 10 Ga–O, 4 Al–O, 3 N–H and 1 Ga–H bonds. The film has just enough oxygen to close every shell. The learned potentials NEP89 and PET-MAD melted the film and cooled it over about 110 ps, with restraints that kept the faces' chosen bonds, the layers and a small dipole, and hindered its crystallising. It was chosen from several such quenches for a clean gap and a weak field in the channel, in r²SCAN, as Al₂O₃ on GaN(0001), whose elements were then changed. r²SCAN made and undid 24 defects in it, to let it settle, and relaxed its atoms and its period. A real interface has many local structures, and this is only one model. The disorder of so small a cell leaves a built-in field of about 0.6 V/nm in the film, in HSE06, which shifts its levels with depth. The Al₂O₃ has partly ordered, following the crystal, with its O in five planes, so it is no true glass, though its band edges are taken as the glass's.", "method": "Plane-wave PAW DFT in our DFT code, with waves that fade out about a cutoff of 510 eV and end at 561, the one k-point (¼, ¼, ¼) and 0.01 eV of Gaussian smearing. The meta-GGA r²SCAN and the screened hybrid HSE06 each relaxed all the atoms, at a fixed lattice. The learned potential PET-MAD, which knows no charge, relaxed 12 starts of the bare defect and 120 with the passivant, and proposed their forms. Rough neutral single points, and then the relaxed states' orbitals, suggested which charges could be stable with the Fermi level between about -0.3 and 5.2 eV on HSE06's scale below. No charge past ±4 was tried, nor past ±2 in a cell that differs from the clean one only by an O atom or an added H. r²SCAN relaxed the likeliest forms, and any that were built by rule, with the charge +1, 0 or −1 when bare and +4, +3, +2, +1 or 0 with the passivant. In each charge that the passivated one held, it also relaxed any new form among the lowest two that another learned potential found from those forms and 32 or more distortions. For the passivated defect that search had two rounds, whose starts and forms are counted together, repeats included. The second had more and other distortions, and handed up to twice as many forms to r²SCAN. HSE06 relaxed the lowest of them, and further starts. Each charge's lowest state was then solved again with a free spin and a search for lower electronic states. A charge counts only if it stays at the defect, and its periodic images are removed by this study's own solution of Komsa and Pasquarello's model for layered dielectrics. The single points are only of the charges that HSE06 holds. So small a cell can't show a shallow level. A layer's band edges are calculated apart, in the same functional on a k-mesh, and lined up by the potential at its inner atoms. They are the bulk material's, and lack a thin layer's confinement, though a monolayer's are those of the lone sheet. A crystal's have r²SCAN's shift from spin–orbit coupling, which nothing else has, and a glass's lie in the tails of its bands. No energy has vibrations or temperature.", "known_errors": "Against 10 measured activation energies of H₂'s reaction with dangling bonds and of the H's loss, with zero-point terms, HSE06 was 0.35 eV off on average (16% of their size). That missed our marks, but beat predicting no change between like cases. The others' mean misses were: HISS 0.36 eV (17%), r²SCAN 0.39 eV (18%). At the Si and Ge of a channel, its barriers counted from H₂ in the gas were on average 0.33 eV too low (21%), and its energies to free an H atom 0.48 eV too high (18%). Some of the measured barriers count from H₂ dissolved in the oxide, which could move that first error by 0.1 eV (6%) either way. Those are all in Si, SiGe, SiC or SiO₂, and no other material's, passivant's or step's energy was checked. r²SCAN's anharmonic X–H stretches were on average 2.6% from 12 measured ones, some of them on free surfaces. That failed our check, as it did no better between like cases than predicting no change. Against 10 measured levels of dangling bonds at Si and SiC under SiO₂, HSE06 was 0.58 eV off on average (28% of the gap). That failed our check, as it did no better between like cases than predicting no change. On Si its +1/0 levels were on average 0.31 eV too low (28%), and its 0/−1 levels 0.13 eV too high (12%). On SiC those of a C adatom over a second-layer C, which may not be the measured centre, were 2.01 eV too high (62%). On the hollow site, which was tried afterwards, its +1/0 level was 0.43 eV too low (13%), and its 0/−1 level 0.92 eV too high (28%). Against 46 measured levels of main-group defects in bulk crystals, placed in the middle of such stacks' channels, HSE06 gave a value for 43, and was 0.13 eV off on average (7% of the gap). That missed our marks, but beat predicting no change between like cases. Against 24 measured levels of transition metals placed likewise, HSE06 was 0.18 eV off on average (13% of the gap). That passed our check. Against 9 measured levels in insulators, which are less surely assigned, HSE06 gave a value for 7, and was 0.54 eV off on average (8% of the insulator's calculated gap), mostly too low. That missed our marks, but beat predicting no change between like cases. Against 36 measured valence offsets at insulators, HSE06 was 0.73 eV off on average (36% of their size), mostly too low. That missed our marks, but beat predicting no change between like cases. HSE06's isotropic hyperfine couplings were a median of 22% from 9 measured ones. That missed our marks, but beat predicting no change between like cases. This stack's HSE06 barrier for holes from Al₀.₂₅Ga₀.₇₅N into amorphous Al₂O₃, at its (0001) face, is 0.77 eV (77%) under the median of 2 laboratories' measurements. This stack's HSE06 barrier for electrons from Al₀.₂₅Ga₀.₇₅N into amorphous Al₂O₃, at its (0001) face, is 0.64 eV (30%) under one laboratory's measurement. A 4×4 k-mesh moved r²SCAN's formation energies of seven defects by up to 0.03 eV (about 1%) in a stack on Si that is 12 Å wide, and a Si vacancy's by 0.18 eV (about 5%) in one of 11 Å. The search for forms had one round unless the method says two, and it can miss a lower one, above all in a glass. After one round, a harder search put some charge over 0.1 eV lower in r²SCAN in 18 of 70 random defects, by 0.55 eV on average (19% of those formation energies) and up to 1.3. After two, a third round did so in 8 of 50 others, by 0.47 eV on average (23% of those formation energies) and up to 1.0. A state with fewer than two unpaired electrons had our DFT code's light search for lower electronic states, and its standard one lowered none of 180 such states. In 139 defects, VASP's r²SCAN levels on the same structures differed by 0.02 eV on average (0.8% of the first layer's HSE06 gap). In 73 cases drawn at random, a wider search from another seed found a passivated form over 0.1 eV lower in r²SCAN for 21, by up to 3.44 eV (74% of its binding energy). In 69 cases, VASP's r²SCAN binding energy on the same structures differed by 0.03 eV on average (0.5%).", "notes": ["The stack was built round an H atom at this site, so a larger passivant may have less room than one that was there as the insulator grew.", "In each charge the search preferred forms in which the passivant stays as a cap on that atom. One with other bonds can be lower.", "In HSE06 the passivant isn't only a cap, as it also bonds to other atoms: in charge +2, O272; in charge 0, Al199. Such a charge's energies aren't those of one bond.", "With the passivant: The defect may have further levels in its own layer's wider gap, since a charge whose orbital lies in the bands of Al₀.₂₅Ga₀.₇₅N can't be kept on it here.", "With the passivant: A level within about 1 eV of an edge of amorphous Al₂O₃ may be that of a carrier which the glass traps by itself, beside the defect.", "With the passivant: In charge +2 it lies 0.6 Å into the amorphous Al₂O₃ from interface 1, the Ga face, (0001), of Al₀.₂₅Ga₀.₇₅N under Al₂O₃.", "With the passivant: In charge +1 it lies 0.5 Å into the amorphous Al₂O₃ from interface 1, the Ga face, (0001), of Al₀.₂₅Ga₀.₇₅N under Al₂O₃.", "With the passivant: In charge 0 it lies 0.5 Å into the amorphous Al₂O₃ from interface 1, the Ga face, (0001), of Al₀.₂₅Ga₀.₇₅N under Al₂O₃."], "conventions": "Edges, levels and orbitals count from each functional's own valence edge of Al₀.₂₅Ga₀.₇₅N, where that layer comes nearest to the bare defect. A built-in field makes that edge vary with depth, which moves any energy that changes the charge. A binding energy is what it takes to remove the passivant, and a reaction energy is negative where passivation gives energy off. An energy at an edge or at mid-gap has the Fermi level there in Al₀.₂₅Ga₀.₇₅N, and each defect in its lowest held charge. Atoms keep their numbers in the clean stack, added ones follow those, and z runs across the layers. Each near atom is at its periodic image nearest the defect, so a bond may cross the cell's edge. An IAO charge is an atom's charge in our DFT code's intrinsic atomic orbitals.", "band_edges_eV": {"HSE06": {"Al₀.₂₅Ga₀.₇₅N": {"valence": 0.0, "conduction": 3.71}, "amorphous Al₂O₃": {"valence": -0.22, "conduction": 5.21}}, "HISS": {"Al₀.₂₅Ga₀.₇₅N": {"valence": 0.0, "conduction": 4.6}, "amorphous Al₂O₃": {"valence": -0.44, "conduction": 6.06}}, "TASK": {"Al₀.₂₅Ga₀.₇₅N": {"valence": 0.0, "conduction": 3.67}, "amorphous Al₂O₃": {"valence": -0.07, "conduction": 6.04}}, "r²SCAN": {"Al₀.₂₅Ga₀.₇₅N": {"valence": 0.0, "conduction": 2.89}, "amorphous Al₂O₃": {"valence": 0.03, "conduction": 4.41}}, "G₀W₀ from HSE06, in the bulk crystal, on HSE06's scale, with no like correction to the defect's levels": {"known_error": "G₀W₀'s edges aren't shown to be better than the hybrids'. It has no vertex terms or vibrations, its gap of Si is 1.41 eV, or 26% over the 1.12 measured at room temperature, and a start from r²SCAN made seven crystals' gaps 6 to 15% narrower.", "Al₀.₂₅Ga₀.₇₅N": {"valence": -0.83, "conduction": 3.65}}}, "binding_energy_eV": {"against a free NH₂ radical": {"with both in charge +1": {"HSE06": 0.82, "HISS": 0.87, "r²SCAN": 1.14}, "with both in charge 0": {"HSE06": 3.13, "HISS": 3.29, "r²SCAN": 3.2}, "at the valence edge": {"HSE06": 1.56, "HISS": 1.98, "r²SCAN": 1.14}, "at mid-gap": {"HSE06": 1.99, "HISS": 2.1, "r²SCAN": 2.34}, "at the conduction edge": {"HSE06": 2.83, "HISS": 2.68, "r²SCAN": 3.12}}}, "reaction_energy_at_mid-gap_eV": {"exchanging atoms with N₂ molecules and H₂ molecules": {"HSE06": -0.51, "HISS": -0.75, "r²SCAN": -0.86}, "from NH₃, giving off 1/2 H₂": {"HSE06": 0.6, "HISS": 0.48, "r²SCAN": 0.13}}, "effect on the gap of Al₀.₂₅Ga₀.₇₅N": {"bare, it has a deep level in the gap; with the passivant, it has a deep level in the gap": ["HSE06", "HISS", "TASK", "r²SCAN"]}, "lowest_held_charges_as_the_Fermi_level_rises_through_that_gap": {"bare": {"HSE06": ["+1", "0", "−1"], "HISS": ["+1", "0", "−1"], "TASK": ["+1", "0", "−1"], "r²SCAN": ["+1", "0", "−1"]}, "passivated": {"HSE06": ["+2", "0"], "HISS": ["+2", "0"], "TASK": ["+1", "0"], "r²SCAN": ["+1", "0"]}}, "charge_transition_levels_eV": {"bare": {"+1/0": {"HSE06": 3.0, "HISS": 3.48, "TASK": 2.52, "r²SCAN": 2.31}, "0/−1": {"HSE06": 3.42, "HISS": 3.99, "TASK": 3.13, "r²SCAN": 2.82}}, "passivated": {"+2/+1, which are never the lowest together in HSE06": {"HSE06": 0.74, "HISS": 1.11, "TASK": -0.22, "r²SCAN": -0.1}, "+2/0": {"HSE06": 0.71, "HISS": 1.09, "TASK": -0.09, "r²SCAN": 0.07}, "+1/0, which are never the lowest together in HSE06": {"HSE06": 0.69, "HISS": 1.07, "TASK": 0.03, "r²SCAN": 0.24}}}, "agreement_of_the_functionals": {"spread_of_the_binding_energy_at_mid-gap": "0.35 eV, or 18% of HSE06's binding energy", "all_give_the_reaction_with_the_elements_one_sign": true}, "bare_at_mid-gap_in_HSE06": [{"charge": "+1", "net_spin_moment_mu_B": 0, "atoms": [{"atom": "Ga144", "bonds_angstrom": {"N135": 1.883, "N126": 1.886, "N130": 1.888}, "bond_angles_degrees": [115.4, 118.8, 121.8], "iao_charge": 0.94, "iao_charge_in_the_clean_stack": 0.66}], "largest_move_of_a_host_atom_angstrom": {"within 5 Å": 0.38, "beyond": 0.18}, "included_correction_for_periodic_images_eV": 0.11}], "passivated_in_HSE06": [{"charge": "+2", "net_spin_moment_mu_B": 0, "atoms": [{"atom": "N286", "bonds_angstrom": {"H288": 1.028, "H287": 1.037, "O272": 1.439, "Ga144": 2.16}, "bond_angles_degrees": [104.0, 104.5, 104.8, 106.4, 107.5, 127.5], "iao_charge": -0.32}, {"atom": "H287", "bonds_angstrom": {"N286": 1.037}, "iao_charge": 0.33}, {"atom": "H288", "bonds_angstrom": {"N286": 1.028}, "iao_charge": 0.32}, {"atom": "Ga144", "bonds_angstrom": {"N135": 1.914, "N130": 1.916, "N126": 1.92, "N286": 2.16}, "bond_angles_degrees": [94.6, 99.6, 112.3, 114.3, 116.2, 117.7], "iao_charge": 0.88, "iao_charge_in_the_clean_stack": 0.66}, {"atom": "Al173", "bonds_angstrom": {"O201": 1.791, "O221": 1.814, "O265": 1.822, "O172": 1.829}, "bond_angles_degrees": [99.7, 99.9, 104.0, 105.5, 115.2, 128.8], "iao_charge": 1.32, "iao_charge_in_the_clean_stack": 1.31}, {"atom": "O263", "bonds_angstrom": {"Al248": 1.76, "Al252": 1.767}, "bond_angles_degrees": [150.8], "iao_charge": -0.92, "iao_charge_in_the_clean_stack": -0.89}, {"atom": "Al271", "bonds_angstrom": {"O171": 1.709, "O284": 1.774, "O180": 1.79, "O256": 1.848}, "bond_angles_degrees": [86.5, 92.9, 97.1, 103.0, 104.7, 151.8], "iao_charge": 1.33, "iao_charge_in_the_clean_stack": 1.34}, {"atom": "O272", "bonds_angstrom": {"N286": 1.439, "Al199": 1.933, "Al186": 1.988}, "bond_angles_degrees": [114.7, 115.2, 116.9], "iao_charge": -0.49, "iao_charge_in_the_clean_stack": -0.89}], "new_bonds_angstrom": {"Ga144–N286": 2.16, "O272–N286": 1.44, "N286–H287": 1.04, "N286–H288": 1.03}, "broken_bonds_angstrom": {"Al173–O263": 2.57, "Al271–O272": 2.41}, "largest_move_of_a_host_atom_angstrom": {"within 5 Å": 0.57, "beyond": 0.24}, "included_correction_for_periodic_images_eV": 0.45}, {"charge": "+1", "net_spin_moment_mu_B": 1, "atoms": [{"atom": "N286", "bonds_angstrom": {"H288": 1.022, "H287": 1.024, "Ga144": 1.966}, "bond_angles_degrees": [108.3, 118.0, 118.1], "iao_charge": -0.47}, {"atom": "H287", "bonds_angstrom": {"N286": 1.024}, "iao_charge": 0.32}, {"atom": "H288", "bonds_angstrom": {"N286": 1.022}, "iao_charge": 0.32}, {"atom": "Ga144", "bonds_angstrom": {"N130": 1.929, "N135": 1.934, "N126": 1.936, "N286": 1.966}, "bond_angles_degrees": [94.2, 94.7, 110.4, 113.5, 118.6, 124.1], "iao_charge": 0.88, "iao_charge_in_the_clean_stack": 0.66}], "new_bonds_angstrom": {"Ga144–N286": 1.97, "N286–H287": 1.02, "N286–H288": 1.02}, "largest_move_of_a_host_atom_angstrom": {"within 5 Å": 0.17, "beyond": 0.05}, "hirshfeld_spins": {"N286": 0.66, "O272": 0.17}, "hyperfine_couplings_MHz": [{"atom": "O272", "isotope": "O-17", "isotropic": -77.7, "principal_values": [-138.4, -47.5, -47.1]}, {"atom": "N286", "isotope": "N-14", "isotropic": 52.4, "principal_values": [12.5, 12.7, 131.9]}, {"atom": "Ga144", "isotope": "Ga-69", "isotropic": -95.8, "principal_values": [-102.7, -98.3, -86.3]}, {"atom": "H287", "isotope": "H-1", "isotropic": -54.7, "principal_values": [-100.6, -63.1, -0.4]}], "localised_orbitals": [{"eV": 1.91, "spin": "down", "filling": 0.0, "share_on_the_near_atoms": 0.94, "largest_shares": {"N286": 0.53, "O272": 0.15}}], "included_correction_for_periodic_images_eV": 0.11}, {"charge": "0", "net_spin_moment_mu_B": 0, "atoms": [{"atom": "N286", "bonds_angstrom": {"H287": 1.015, "H288": 1.018, "Ga144": 1.887, "Al199": 2.07}, "bond_angles_degrees": [102.8, 105.1, 106.6, 108.1, 109.4, 123.0], "iao_charge": -0.79}, {"atom": "H287", "bonds_angstrom": {"N286": 1.015}, "iao_charge": 0.3}, {"atom": "H288", "bonds_angstrom": {"N286": 1.018}, "iao_charge": 0.29}, {"atom": "Ga144", "bonds_angstrom": {"N286": 1.887, "N130": 1.941, "N135": 1.946, "N126": 1.951}, "bond_angles_degrees": [101.9, 103.8, 106.5, 111.8, 114.7, 116.3], "iao_charge": 0.88, "iao_charge_in_the_clean_stack": 0.66}], "new_bonds_angstrom": {"Ga144–N286": 1.89, "Al199–N286": 2.07, "N286–H287": 1.01, "N286–H288": 1.02}, "largest_move_of_a_host_atom_angstrom": {"within 5 Å": 0.46, "beyond": 0.09}, "included_correction_for_periodic_images_eV": 0.0, "near_atoms_angstrom": {"N286": [0.09, 0.29, 0.3], "H288": [-0.85, 0.04, 0.59], "H287": [0.65, -0.46, 0.69], "Ga144": [0.1, 0.13, -1.58], "Al199": [0.54, 2.06, 1.28], "N126": [-1.73, -0.38, -2.01], "N135": [1.49, -1.17, -2.01], "O272": [0.62, 0.76, 2.62], "N130": [0.6, 1.92, -2.14], "O160": [-0.87, 2.84, 0.31], "O162": [-2.41, -2.11, 0.29], "O163": [2.25, 2.33, 0.42], "Al271": [-1.1, 0.49, 3.13], "O165": [1.33, -3.07, 0.38], "O171": [-2.56, -0.22, 2.42], "Al186": [2.06, -0.2, 3.03], "O155": [-3.41, 1.39, 0.41], "O176": [1.73, -1.88, 2.7], "O151": [3.49, -1.34, 0.55], "Ga111": [-1.69, -0.41, -3.98], "Ga120": [1.47, -1.18, -3.97], "Al115": [0.58, 1.88, -4.01], "N99": [0.11, 0.12, -4.56]}}], "hydrogen's_vibrations_in_r²SCAN": {"charge": "0", "stretches_with_only_that_bond's_atoms_moving_per_cm": [{"bond": "N286–H288", "length_angstrom": 1.02, "with_H": {"harmonic": 3433, "anharmonic_fundamental": 3283}, "with_D": {"harmonic": 2509, "anharmonic_fundamental": 2428}}]}, "higher_forms_with_the_passivant": {"charge +2": {"HSE06": [{"eV_higher": 0.2, "net_spin_moment_mu_B": 0, "new_bonds_angstrom": {"N126–N286": 1.51, "Ga144–N286": 1.9, "N286–H287": 1.02, "N286–H288": 1.01}, "broken_bonds_angstrom": {"Ga111–N126": 2.74}}], "r²SCAN": [{"eV_higher": 0.19, "net_spin_moment_mu_B": 0, "new_bonds_angstrom": {"N126–N286": 1.53, "Ga144–N286": 1.91, "N286–H287": 1.02, "N286–H288": 1.02}, "broken_bonds_angstrom": {"Ga111–N126": 2.73}}, {"eV_higher": 0.66, "net_spin_moment_mu_B": 0, "new_bonds_angstrom": {"Ga144–N286": 1.91, "N286–H287": 1.02, "N286–H288": 1.02}, "broken_bonds_angstrom": {"N7–Al202": 2.79}}]}, "charge 0": {"r²SCAN": [{"eV_higher": 0.48, "net_spin_moment_mu_B": 0, "new_bonds_angstrom": {"Ga144–N286": 1.85, "N286–H287": 1.01, "N286–H288": 1.01}}]}}, "charges_tried_and_not_held_with_the_passivant": {"r²SCAN": {"+4": "a hole lay in the stack's own filled states, wholly or in part", "+3": "a hole lay in the stack's own filled states, wholly or in part"}}, "run_times": ["r²SCAN relaxation in our DFT code, 5 runs (284 to 285 atoms): 55 to 374 s each on 16 vCPUs (AMD EPYC, Intel Xeon).", "search of the defect's forms with the learned potential PET-MAD, 3 runs (284 to 287 atoms): 172 to 722 s each on 16 vCPUs (AMD EPYC, Intel Xeon).", "r²SCAN single point with a search for lower states in our DFT code, 4 runs (284 to 285 atoms): 111 to 289 s each on 16 vCPUs (AMD EPYC, Intel Xeon).", "r²SCAN rough single points on the proposed forms in our DFT code, 9 runs (284 to 287 atoms): 56 to 194 s each on 16 vCPUs (AMD EPYC, AMD EPYC 9755, Intel Xeon).", "HSE06 relaxation in our DFT code (285 atoms): 322 s on 16 vCPUs (AMD EPYC).", "HSE06 single point with a search for lower states in our DFT code, 4 runs (284 to 285 atoms): 36 to 44 s each on one H200.", "HSE06 relaxation in our DFT code, 3 runs (284 atoms): 21 to 24 s each on one H200.", "HISS single point with a search for lower states in our DFT code, 4 runs (284 to 285 atoms): 59 to 118 s each on one H200.", "TASK single point with a search for lower states in our DFT code, 4 runs (284 to 285 atoms): 131 to 244 s each on 16 vCPUs (AMD EPYC, Intel Xeon).", "r²SCAN relaxation in our DFT code, 22 runs (285 to 287 atoms): 11 to 26 s each on one H100.", "relaxations with a learned potential, and not DFT, 6 runs (287 atoms): 9 to 14 s each on one shared H100.", "r²SCAN single point with a search for lower states in our DFT code, 3 runs (287 atoms): 12 to 16 s each on one H100.", "HSE06 relaxation in our DFT code, 4 runs (287 atoms): 15 to 27 s each on one H100.", "HSE06 single point with a search for lower states in our DFT code, 3 runs (287 atoms): 36 to 52 s each on one H100.", "HISS single point with a search for lower states in our DFT code, 3 runs (287 atoms): 51 to 53 s each on one H100.", "TASK single point with a search for lower states in our DFT code, 3 runs (287 atoms): 12 to 18 s each on one H100.", "r²SCAN displacements of hydrogen in our DFT code (287 atoms): 396 s on 16 vCPUs (AMD EPYC 9755)."]}